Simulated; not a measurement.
{"what": "Modifying a surface, as before an etch: Cl replaced by F, on Ge(111), with one Cl on each top Ge atom", "coverage": "1 exchange in the cell, which is 0.8 per nm², or 1/9 for each (1×1) cell of the unreconstructed face", "series": "The coverage changes, through 1, 3, 6 and 9 in the cell.", "method": "Plane-wave PAW DFT in our DFT code, with a smooth cutoff centred on 570 eV, a Γ-centred 3×3 mesh, a dipole correction, and Gaussian smearing of 0.02 eV, extrapolated to zero. Slabs and gases were relaxed in r²SCAN+rVV10. RPBE, rev-vdW-DF2 and HSE06 are single points on the r²SCAN+rVV10 structures and lattice, and of those only rev-vdW-DF2 has dispersion. The cell keeps the untreated lattice, so a modified layer can be strained. Energies have no zero-point, thermal or spin–orbit terms, and none is a barrier. Each slab's energy had a search for lower electronic states, spin-polarised ones included (a lighter one in HSE06). Each gas is the lowest of a few shapes, in each functional's own lowest spin, which needn't be the measured ground state.", "starting_surface": "Cl₉Ge₅₄H₉, over 124.7 Å². The slab was cut from the bulk crystal, with 3 bilayers and an H-capped back. The lowest bilayer and its H are held.", "search": "Basin hopping with short anneals, on the learned potentials PET-MAD-XS and PET-MAD-S (1.6), which have no spin, tried 5,449 structures, with the added atoms on the surface, in its bonds and beneath it. The lowest structures on like materials were also tried here, first on a learned potential. The surface's own atoms could move, but none was added or lost beyond the exchange, which fixes only the net composition. A structure didn't count if a molecule had come off, if two like added atoms had bonded, if one lay among the held atoms, or if it stood over 6 Å above the starting top. DFT calculated 2 of them and relaxed 2, with PET-MAD-S choosing the optimiser's steps. The lowest in this cell needn't be the real surface's form, nor one that it can reach.", "known_errors": "This kind's check against measurements passed for structures, and missed for energies and levels. In r²SCAN+rVV10, 25 bond lengths of adatoms on metals, Si and Ge were off by a mean 1.3% (0.03 Å), and the commonest site was right in all 30 layers, though for I on Ni(100) the lowest structure was a rebuilt one, and not the measured overlayer. It overbound H, O, Cl and I on metals by a mean 12% of the bond to the free atom (0.41 eV in 14 cases, against a mark of 8%), and by 28% in the four with a halogen. On those 14, rev-vdW-DF2 erred by 12% and RPBE by 5%. They take the lowest calculated coverage, which can be below the measured one. In r²SCAN+rVV10, eight changes of a work function, ionisation energy or electron affinity were off by a mean 38% (0.51 eV, against a mark of 25%), and 11 of 12 measured signs were right. The largest error was 87% (2.6 eV), for O on diamond, where the search found a rebuilt layer that the real surface needn't have. No binding energy was checked on a semiconductor. Against nine measured enthalpies of reactions among main-group gases, the bare electronic energies were off by a mean 2% (0.16 eV) in r²SCAN+rVV10, 8% in RPBE, 5% in rev-vdW-DF2 and 2% in HSE06. Against four of tungsten's fluorides, which also lack spin–orbit coupling, r²SCAN+rVV10 overbound by a mean 7% (0.9 eV). Removal energies haven't been checked against measurements, and aren't etch rates. They can jump by several eV between coverages, with how well the hole heals. Of about 1,600 whose remaining atoms another calculation also reached, a fifth were over 10% lower with the rest in its lowest known form. RPBE's removal energies can be far below the others'. In one test each on Si, TiN and HfO₂, relaxing the slabs in RPBE at its own volume raised them by 1, 5 and 19% (up to 0.65 eV), which closed under a fifth of that difference. A second search, twice as hard and from another seed, ended over 0.05 eV a cell above or below the first in 3 of 78 plain overlayers, and in 33 of 76 rebuilt layers. Those 33 differed by a median 3% of the mean reaction energy (0.04 eV), and four by over 10%. On the same structures and one k-point, VASP differed from our DFT code by a mean 0.7% in both 173 reaction energies (0.01 eV) and 100 removal energies (0.03 eV). ", "lowest_structure_in_r²SCAN+rVV10": "The added atoms lie on the surface, and break none of its back bonds.", "reaction_energies_eV (negative is downhill)": [{"reaction": "Cl(surface) + HF(g) → F(surface) + HCl(g)", "mean_from_the_starting_surface": {"r²SCAN+rVV10": 0.34, "HSE06": 0.31}, "methods_on_its_sign": "they agree"}, {"reaction": "Cl(surface) + 1/2 F₂(g) → F(surface) + 1/2 Cl₂(g)", "mean_from_the_starting_surface": {"r²SCAN+rVV10": -1.51, "rev-vdW-DF2": -1.45, "HSE06": -1.62}, "methods_on_its_sign": "they agree"}], "taking_off_an_atom": {"about": "The energy to take one atom of the surface into the gas, alone or with ligands from within 5 Å. PET-MAD-S ranked up to 12 unlike atoms that have enough within that reach, mostly with only their own and the nearest others, and DFT relaxed what the easiest of those left behind. That had no further search, so each value is an upper bound on its reaction's energy in this cell. A lone atom was taken from a modified site. Bonds and moves are net changes, since a like atom can drop into the hole. Only these products were tried.", "from_this_surface": [{"leaves_as": "GeF(g)", "its_unpaired_electrons_in_r²SCAN+rVV10": 1, "energy_eV": {"r²SCAN+rVV10": 4.62, "RPBE": 2.78, "rev-vdW-DF2": 3.39, "HSE06": 4.48}, "methods_on_the_sign": "they agree", "bonds_cut": {"Ge–Ge": 3}, "its_ligands": "It had 1 of its 1 ligand already.", "atoms_tried": 2, "largest_move_of_the_rest_Å": 0.39, "doubts": ["Some of these results are doubtful; see the notes after them."], "notes_on_the_results": {"doubts": ["It has little or no gap in r²SCAN+rVV10, and the mesh was chosen for a slab with one."]}}], "from_the_starting_surface": [{"leaves_as": "GeCl(g)", "its_unpaired_electrons_in_r²SCAN+rVV10": 1, "energy_eV": {"r²SCAN+rVV10": 4.72, "RPBE": 2.79, "rev-vdW-DF2": 3.57, "HSE06": 4.5}, "methods_on_the_sign": "they agree", "bonds_cut": {"Ge–Ge": 3}, "its_ligands": "It had 1 of its 1 ligand already.", "atoms_tried": 1, "largest_move_of_the_rest_Å": 0.38, "doubts": ["Some of these results are doubtful; see the notes after them."], "notes_on_the_results": {"doubts": ["It has little or no gap in r²SCAN+rVV10, and the mesh was chosen for a slab with one."]}}]}, "the_modified_layer": {"about": "All in r²SCAN+rVV10, as means over each group. For the surface's own atoms, two numbers are the values before and after the modification. Bonds are judged by distance. A back bond joins two of the starting surface's atoms, other than H and terminal groups, and counts as broken once it's 25% longer or another atom has gone into it. ICOHP (more negative for a stronger covalent bond, and not a bond energy) and the bond order ICOBI come from our DFT code's own, still provisional projection, and compare only between bonds of the same elements. Bader's charges are left out where their basins are in doubt. Löwdin's depend on the projection, and show only trends.", "added_atoms": [{"atoms": "1 F, bonded to 1 Ge", "height_over_those_Å": 1.74, "Bader_charge_e": -0.7, "Löwdin_charge_e": -0.46, "F–Ge": {"length_Å": 1.741, "ICOHP_eV": -6.96, "ICOBI": 0.69}}], "lowest_and_highest_added_atom_over_the_starting_top_Å": [-0.47, -0.47], "mean_distance_to_the_nearest_like_added_atom_Å": {"F": 12.0}, "the_surface's_atoms": [{"atoms": "1 Ge, bonded to 1 F of the added atoms", "rise_Å": -0.05, "Bader_charge_e": [0.52, 0.72], "change_of_Löwdin_charge_e": 0.29, "back_bonds_an_atom": {"before": 3.0, "kept": 3.0}, "kept_back_bonds": {"to": "Ge", "length_Å": [2.436, 2.433], "ICOHP_eV": [-5.28, -5.4], "ICOBI": [0.861, 0.862]}}], "broken_back_bonds_in_the_cell": 0}, "levels_eV": {"about": "The edges are the highest filled and lowest empty levels on the mesh, from the vacuum over the top face. The whole slab's are often states of its untreated back, so the upper half's take only levels with a third or more of their weight above about the starting slab's middle, and can jump by 1 eV or more as a level crosses that share. They are a thin slab's, which may be surface states, and aren't the bulk's ionisation energy or electron affinity.", "edges": {"r²SCAN+rVV10": {"before": {"whole_slab": [-6.13, -5.42], "upper_half": [-6.13, -5.42]}, "after": {"whole_slab": [-6.22, -5.53], "upper_half": [-6.22, -5.53]}}, "HSE06": {"before": {"whole_slab": [-6.38, -5.29], "upper_half": [-6.38, -5.29]}, "after": {"whole_slab": [-6.48, -5.4], "upper_half": [-6.48, -5.4]}}}, "rise_of_the_vacuum_level_over_the_held_atoms'_potential": {"r²SCAN+rVV10": 0.08, "RPBE": 0.08, "rev-vdW-DF2": 0.08, "HSE06": 0.09}}, "other_structures": {"others_that_r²SCAN+rVV10_relaxed_to_within_0.01_to_0.2_eV_a_cell": 0, "some_with_other_sites_or_bonds (which needn't be the next lowest)": [{"r²SCAN+rVV10_energy_above_this_one_eV_a_cell": 1.14, "added_atoms": "1 F bonded to 1 Ge. Broken bonds of the surface's own: 1. New ones: 1."}]}, "structure": {"about": "Relaxed in r²SCAN+rVV10, in Cartesian Å, and without its 45 deepest atoms.", "cell": [[12.0, 0.0, 0.0], [-6.0, 10.392, 0.0], [0.0, 0.0, 30.0]], "added": ["F 4.00 0.00 12.53"], "others": ["Cl 10.00 3.47 12.98", "Cl 5.99 3.45 12.97", "Cl 0.02 0.00 12.97", "Cl 4.00 6.93 12.97", "Cl -3.99 6.95 12.97", "Cl -0.01 6.95 12.97", "Cl 7.98 0.00 12.97", "Cl 2.01 3.45 12.97", "Ge 10.00 3.46 10.83", "Ge 6.00 3.47 10.82", "Ge 6.00 10.39 10.82", "Ge 0.00 6.93 10.82", "Ge 2.00 10.39 10.82", "Ge 8.00 6.93 10.82", "Ge 2.00 3.47 10.82", "Ge 4.00 6.93 10.82", "Ge 4.00 0.00 10.79", "Ge 10.00 1.16 10.05", "Ge 8.00 4.62 10.05", "Ge 0.00 4.62 10.05", "Ge 2.00 8.08 10.04", "Ge 4.00 4.62 10.04", "Ge 6.00 8.08 10.04", "Ge 1.99 1.16 10.04", "Ge -2.00 8.08 10.04", "Ge 6.01 1.16 10.04"]}, "beyond_DFT": {"method": "The RPA is exact exchange and the random-phase approximation's correlation on PBEsol's orbitals, in our DFT code, as single points without spin on the r²SCAN+rVV10 structures, and rSE adds renormalised single excitations. The slabs have one shifted k-point, or 2×2 where that needed a large correction, and 10 Å or more of vacuum, and the response a cutoff of 200 eV, with our DFT code's own corrections for the mesh and that cutoff. A 2×2 mesh moved three such energies by at most 2%, and six with large corrections by 1 to 22% (about 0.02 eV at most). 400 eV moved three on Si(100) by about 1%. These values haven't been checked against measurements.", "k_mesh": "1×1", "reaction": "Cl(surface) + HF(g) → F(surface) + HCl(g)", "mean_from_the_starting_surface_eV": {"RPA": 0.39, "RPA+rSE": 0.23}}, "run_times": ["r²SCAN+rVV10 relaxation of the starting surface in our DFT code, with other functionals' single points (72 atoms): 1,646 s on 16 vCPUs (AMD EPYC 9755).", "r²SCAN+rVV10 relaxations of a gas in our DFT code, with other functionals' single points, 6 runs (2 atoms): 93 to 1,851 s each on 8 vCPUs (AMD EPYC).", "relaxations with the treatment undone, on the learned potential PET-MAD-S (1.6): 56 s on 16 vCPUs (AMD EPYC 9755).", "r²SCAN+rVV10 relaxations of the surfaces that products leave behind, in our DFT code, with other functionals' single points, 2 runs (70 atoms): 3,353 to 5,654 s each on 16 vCPUs (AMD EPYC, Intel Xeon 6975P-C).", "HSE06 single points in our DFT code, from r²SCAN+rVV10's states, 2 runs (70 atoms): 119 to 131 s each on one H100.", "basin hopping on the learned potentials PET-MAD-XS and PET-MAD-S (1.6), 2 runs (72 atoms): 649 to 702 s each on 16 vCPUs (AMD EPYC).", "r²SCAN+rVV10 relaxations of a coverage's candidates in our DFT code, with other functionals' single points (72 atoms): 2,870 s on 16 vCPUs (Intel Xeon 6975P-C).", "relaxations with a learned potential, and not DFT (72 atoms): 1 s on one shared H100.", "a look for atoms to remove, on the learned potential PET-MAD-S (1.6): 25 s on 16 vCPUs (AMD EPYC 9755).", "the RPA on PBEsol's orbitals, in our DFT code, 3 runs (2 to 72 atoms): 12 to 59 s each on one H100.", "the RPA on PBEsol's orbitals, in our DFT code (2 atoms): 10 s on one H200."]}